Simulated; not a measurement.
{"formula": "RbTlCo2Br8", "space_group": "P-1", "property": "relaxed structure and formation energy", "method": {"name": "r²SCAN+U+rVV10 (U = 2.3 eV on Co)", "program": "our DFT code", "known_error": "On oxides and halides with a U in our tests, it missed measured formation enthalpies by 0.03 eV per atom and volumes by 2% on average. Its competing phases and elements may have used any of our builds. Put on one zero, their energies agreed within 0.13 meV per atom in nine of ten, but about one magnetic run in fifty ended in another state."}, "notes": ["A learned potential took the relaxation's first steps, and DFT finished it. No distortion of lower symmetry was looked for, except any that an order of spins or orbitals brings, so the crystal may be unstable against one.", "The values with spin–orbit coupling rest on a further run, with no atom moved and the spins started along c. All the others leave it out. In our tests on six compounds, our DFT code and VASP differed by 0.01 eV per atom on average in the coupling's effect on the formation energy.", "The hull is built from a list of measured and predicted phases of these elements, in the same method. Most of those were relaxed by a learned potential and then loosely by DFT, which in a few left the potential's cell as it was.", "The energies of the metals with a U, and of O₂, F₂ and Cl₂, each have a shift that is fitted to measured formation enthalpies.", "A label such as Br1 counts that element's sites, in the structure's order.", "The formation energy is relative to bcc Rb, hcp Tl, Co's fitted energy and solid Br₂.", "Our list of phases has no other structure of this formula, so none was compared.", "Its gap is called direct or indirect in the zone of the magnetic cell, which is twice as large as the crystal's primitive cell and folds its bands.", "In our tests on five chlorides and bromides, the gap in r²SCAN with a U was up to 1.5 eV too narrow.", "r²SCAN+U+rVV10 can choose the wrong magnetic order, or give one to a crystal that really has none.", "With a U, an order of the d orbitals can distort a crystal far more than it really does."], "caution": "Some of these results are doubtful; see the notes after them.", "structure": {"cell": {"a": 6.82, "b": 6.972, "c": 10.251, "alpha": 71.32, "beta": 70.61, "gamma": 61.74}, "sites": [["Rb", "1a", 0, 0, 0], ["Tl", "1h", 0.5, 0.5, 0.5], ["Co", "2i", 0.2693, 0.2529, 0.2255], ["Br", "2i", 0.0359, 0.4359, 0.6952], ["Br", "2i", 0.1815, 0.9444, 0.312], ["Br", "2i", 0.336, 0.3373, 0.9823], ["Br", "2i", 0.4141, 0.8428, 0.6887]], "relaxed_in": "r²SCAN+U+rVV10 (U = 2.3 eV on Co)", "before_relaxation": {"source": "a calculated one from the Alexandria database", "space_group": "R-3", "cell": {"a": 7.119, "c": 30.322}, "sites": [["Rb", "3a", 0, 0, 0], ["Tl", "3b", 0, 0, 0.5], ["Co", "6c", 0, 0, 0.2565], ["Br", "6c", 0, 0, 0.3329], ["Br", "18f", 0.0029, 0.3831, 0.4354]]}}, "values": {"formation_energy_eV_per_atom": -0.721, "energy_above_hull_meV_per_atom": 161, "band_gap_eV": 1.03, "gap_is_direct": false, "least_direct_gap_eV": 1.08, "density_g_per_cm3": 4.38, "volume_Å3_per_atom": 33.09, "magnetic_order": "antiferromagnetic", "kind_of_order_is_decided_in_this_method": true, "net_moment_μB_per_formula_unit": 0.0, "formation_energy_with_spin_orbit_eV_per_atom": -0.705, "band_gap_with_spin_orbit_eV": 1.01, "dimensions_of_bonding": 3, "is_polar": false, "nearest_neighbours_Å": {"Co–Br": 2.31, "Tl–Br": 3.26, "Rb–Br": 3.56}, "neighbours": {"Rb": "12 Br at 3.56 to 4.11 Å [RbBr₁₂ cuboctahedron]", "Tl": "6 Br (2 at 3.26, 2 at 3.27 and 2 at 3.28 Å) [TlBr₆ octahedron, angles 84 to 96°]", "Co": "4 Br (1 at 2.31, 1 at 2.32 and 2 at 2.33 Å) [CoBr₄ tetrahedron, angles 105 to 113°]", "Br1, Br2 and Br4": "1 Co at 2.32 to 2.33 Å, 1 Tl at 3.26 to 3.28 Å and 1 Rb at 3.56 to 3.65 Å", "Br3": "1 Co at 2.31 Å and 3 Rb (1 at 3.92, 1 at 4.03 and 1 at 4.11 Å)"}, "lowest_mixture_of_other_formulas": [{"formula": "CoBr2", "space_group": "P-3m1", "share_of_atoms": 0.5, "formation_energy_eV_per_atom": -0.679, "structure_is_from": "the Materials Project"}, {"formula": "Rb3Tl2Br9", "space_group": "P2_1/c", "share_of_atoms": 0.389, "formation_energy_eV_per_atom": -1.229, "structure_is_by_analogy": true}, {"formula": "TlBr3", "space_group": "C2/m", "share_of_atoms": 0.111, "formation_energy_eV_per_atom": -0.577, "structure_is_by_analogy": true}], "energy_above_that_mixture_meV_per_atom": 161}, "notes_on_the_results": {"notes": ["The crystal's relaxation began in space group R-3 with 12 atoms in the primitive cell, and didn't keep that symmetry.", "Through its 6 Br, Tl shares corners with 6 Co. Through its 4 Br, Co shares corners with 3 Tl. That count leaves out Rb.", "Occupations of the d shells' natural orbitals, out of 1 for each spin, with U = 2.3 eV on Co: Co, majority 1.00 × 5 and minority 0.99, 0.45, 0.39, 0.20, 0.18.", "The electrons with a U may settle in several states, and this is the lowest that a search found in this cell. The orbitals with a U have less symmetry than the starting structure, and the atoms were free to follow."]}, "run_times": {"relaxation_and_ground_state": ["The learned potential PET-OMat, first guess at the structure, which DFT may not use (12 atoms): 8 s on 4 vCPUs (AMD EPYC).", "Our DFT code, r²SCAN+U+rVV10 single point (12 atoms, 25 k-points, spin-polarised): 3.2 min on 4 vCPUs (Intel Xeon).", "Our DFT code, r²SCAN+U+rVV10 search for the lowest filling of the orbitals, 3 runs (spin-polarised, light settings): from 1.9 min (24 atoms, 4 k-points) to 23 min (12 atoms, 2×2×2 k-mesh) on 4 vCPUs (Intel Xeon), summing to 44 min.", "Our DFT code, r²SCAN+U+rVV10 single point, 4 runs (12 atoms): from 32 s (32 k-points, light settings) to 2.0 min (25 k-points, spin-polarised) on 4 vCPUs (Intel Xeon), summing to 5.0 min.", "Our DFT code, r²SCAN+U+rVV10 single point, 22 runs (spin-polarised): from 11 s (24 atoms, 16 k-points, light settings) to 37 s (12 atoms, 144 k-points) on 16 vCPUs, summing to 7.7 min.", "Our DFT code, r²SCAN+U+rVV10 relaxation, 6 runs (spin-polarised): from 27 s (12 atoms, 60 k-points, 2 steps) to 3.2 min (24 atoms, 54 k-points, 4 steps) on 16 vCPUs, summing to 7.7 min.", "Our DFT code, r²SCAN+U+rVV10 single point with band energies, 4 runs (24 atoms, spin-polarised): from 44 s (12 k-points, bands at 14 k-points) to 2.3 min (54 k-points, bands at 84 k-points) on 16 vCPUs (Intel Xeon), summing to 6.0 min.", "Our DFT code, r²SCAN+U+rVV10+SOC single point with band energies (24 atoms, 12 k-points, bands at 14 k-points): 33 s on 16 vCPUs (AMD EPYC).", "Together these used 9.4 vCPU-hours."]}}